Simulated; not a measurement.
{"formula": "Sr6NiPd", "space_group": "P-31c", "property": "Bader charges", "method": {"name": "r²SCAN, with Bader's analysis of the density", "program": "our DFT code", "known_error": "In our tests on over 100 crystals, our DFT code's and VASP's mean charges of an element differed by 0.01 e in the median, and by about 0.3 e at most, in perchlorates, where our DFT code's match a calculation with all the electrons."}, "notes": ["A Bader charge is not an oxidation state: in a salt it's usually smaller, and in an alloy it also counts how the atoms share the space.", "Our own script averages the atoms' charges, and gives any maximum of the density on a bond between two like atoms of a non-metal or metalloid to those atoms."], "caution": "Some of these results are doubtful; see the notes after them.", "structure": {"cell": {"a": 7.391, "c": 14.328}, "sites": [["Sr", "12i", 0.0089, 0.3301, 0.123], ["Ni", "2b", 0, 0, 0], ["Pd", "2c", "1/3", "2/3", 0.25]], "relaxed_in": "r²SCAN", "starting_structure": "a calculated one from the Alexandria database"}, "values": {"mean_charges_e": null}, "ground_state": {"method": "r²SCAN", "program": "our DFT code", "energy_above_hull_meV_per_atom": 47, "magnetic_order": "ferromagnetic", "kind_of_order_is_decided_in_this_method": false}, "notes_on_the_results": {"notes": ["A run for this analysis departs from the ground state's: a moment differs by 0.17 μB. So one of the two isn't converged, or they are in different states. For that reason its figures, which follow, don't count as the crystal's values.", "Bader charges, in e, as each element's mean: Sr +0.89, Ni −2.79 and Pd −2.55.", "The atoms' regions have mean volumes, in Å³, of: Sr 35.5, Ni 64.2 and Pd 61.7.", "The remaining notes are on the crystal's structure and ground state.", "The magnetic order is undecided, since the lowest states are too close to rank with confidence. DFT often gives a metal weak moments that the real one lacks, so this one's may not be real."]}, "run_times": {"this_property": ["Our DFT code, r²SCAN single point with Bader charges, 2 runs (16 atoms, 196 k-points, spin-polarised): 3.8 to 4.2 min each on 16 vCPUs (AMD EPYC)."]}}